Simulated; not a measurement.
{"formula": "BiZnF5", "space_group": "C2/c", "property": "infrared spectrum", "method": {"name": "r²SCAN, from the harmonic vibrations at Γ and the Born charges", "program": "dft", "known_error": "In our tests of r²SCAN on 200 measured infrared and Raman lines of 41 crystals, half of the frequencies were within 1.6% and nine in ten within 7%, soft ones worst, but no intensity was compared with a measurement."}, "notes": ["By symmetry, the optical modes are 8Ag + 10Bg, seen in Raman spectra alone; and 10Au + 11Bu, seen in infrared spectra alone.", "Only a few kinds of bond are examined in naming a mode's motion, so it may also stretch others.", "The lines are at their harmonic, transverse frequencies, and a negative one is imaginary. Stability away from Γ wasn't calculated. Intensities are areas, averaged over directions and for a mole of the formula as it's written. A relative one has the largest as 100, and is null where symmetry forbids the line. Brackets give the direction of the field that is absorbed. Only the main shares of the kinetic energy are given.", "The values leave out spin–orbit coupling.", "The remaining notes are on the crystal's structure and ground state.", "Without spin–orbit coupling, the gap in r²SCAN of a compound of Pb, Bi or Po can be far wider than the real one, as it is in PbTe and Bi₂Te₃.", "With spin–orbit coupling a gap in r²SCAN is usually too narrow, so it needn't be nearer the real one than the gap without."], "caution": "Some of these results are doubtful; see the notes after them.", "values": {"infrared_active_lines": 21, "strongest_line_cm-1": 406, "its_intensity_km_per_mol": 786, "total_intensity_km_per_mol": 2432, "highest_polar_longitudinal_frequency_cm-1": 562, "lines": [{"frequency_cm-1": -17, "symmetry": "Bg", "relative_intensity": null, "raman_active": true, "kinetic_energy": "F 97%"}, {"frequency_cm-1": 29, "symmetry": "Bg", "relative_intensity": null, "raman_active": true, "kinetic_energy": "F 99%"}, {"frequency_cm-1": 51, "symmetry": "Ag", "relative_intensity": null, "raman_active": true, "kinetic_energy": "F 89%"}, {"frequency_cm-1": 74, "symmetry": "Bu (⊥ b)", "relative_intensity": 4, "raman_active": false, "kinetic_energy": "F 57%, Bi 27%, Zn 16%"}, {"frequency_cm-1": 84, "symmetry": "Bu (⊥ b)", "relative_intensity": 14, "raman_active": false, "kinetic_energy": "F 77%"}, {"frequency_cm-1": 84, "symmetry": "Au (∥ b)", "relative_intensity": 2, "raman_active": false, "kinetic_energy": "F 92%"}, {"frequency_cm-1": 93, "symmetry": "Ag", "relative_intensity": null, "raman_active": true, "kinetic_energy": "Bi 82%, F 18%"}, {"frequency_cm-1": 96, "symmetry": "Bu (⊥ b)", "relative_intensity": 5, "raman_active": false, "kinetic_energy": "F 77%, Zn 17%"}, {"frequency_cm-1": 111, "symmetry": "Bg", "relative_intensity": null, "raman_active": true, "kinetic_energy": "Bi 91%"}, {"frequency_cm-1": 115, "symmetry": "Au (∥ b)", "relative_intensity": 11, "raman_active": false, "kinetic_energy": "F 90%"}, {"frequency_cm-1": 128, "symmetry": "Ag", "relative_intensity": null, "raman_active": true, "kinetic_energy": "F 97%"}, {"frequency_cm-1": 147, "symmetry": "Bu (⊥ b)", "relative_intensity": 39, "raman_active": false, "kinetic_energy": "F 64%, Zn 34%"}, {"frequency_cm-1": 150, "symmetry": "Bg", "relative_intensity": null, "raman_active": true, "kinetic_energy": "Bi 90%"}, {"frequency_cm-1": 155, "symmetry": "Bu (⊥ b)", "relative_intensity": 16, "raman_active": false, "kinetic_energy": "F 80%"}, {"frequency_cm-1": 171, "symmetry": "Au (∥ b)", "relative_intensity": 0, "raman_active": false, "kinetic_energy": "F 65%, Zn 33%"}, {"frequency_cm-1": 172, "symmetry": "Bu (⊥ b)", "relative_intensity": 16, "raman_active": false, "kinetic_energy": "F 69%, Zn 20%"}, {"frequency_cm-1": 175, "symmetry": "Au (∥ b)", "relative_intensity": 0, "raman_active": false, "kinetic_energy": "Zn 68%, F 22%"}, {"frequency_cm-1": 177, "symmetry": "Ag", "relative_intensity": null, "raman_active": true, "kinetic_energy": "F 99%"}, {"frequency_cm-1": 182, "symmetry": "Bu (⊥ b)", "relative_intensity": 4, "raman_active": false, "kinetic_energy": "Zn 67%, F 32%"}, {"frequency_cm-1": 199, "symmetry": "Bg", "relative_intensity": null, "raman_active": true, "kinetic_energy": "F 93%"}, {"frequency_cm-1": 203, "symmetry": "Ag", "relative_intensity": null, "raman_active": true, "kinetic_energy": "F 100%"}, {"frequency_cm-1": 214, "symmetry": "Bg", "relative_intensity": null, "raman_active": true, "kinetic_energy": "F 98%"}, {"frequency_cm-1": 215, "symmetry": "Au (∥ b)", "relative_intensity": 5, "raman_active": false, "kinetic_energy": "Zn 66%, F 31%"}, {"frequency_cm-1": 216, "symmetry": "Bg", "relative_intensity": null, "raman_active": true, "kinetic_energy": "F 100%"}, {"frequency_cm-1": 230, "symmetry": "Au (∥ b)", "relative_intensity": 54, "raman_active": false, "kinetic_energy": "F 85%"}, {"frequency_cm-1": 235, "symmetry": "Bu (⊥ b)", "relative_intensity": 0, "raman_active": false, "kinetic_energy": "Zn 65%, F 18%, Bi 17%"}, {"frequency_cm-1": 239, "symmetry": "Au (∥ b)", "relative_intensity": 7, "raman_active": false, "kinetic_energy": "Zn 70%, F 22%"}, {"frequency_cm-1": 249, "symmetry": "Ag", "relative_intensity": null, "raman_active": true, "kinetic_energy": "F 98%"}, {"frequency_cm-1": 276, "symmetry": "Au (∥ b)", "relative_intensity": 2, "raman_active": false, "kinetic_energy": "F 77%, Zn 23%"}, {"frequency_cm-1": 286, "symmetry": "Bg", "relative_intensity": null, "raman_active": true, "kinetic_energy": "F 98%", "motion": "stretches Zn–F"}, {"frequency_cm-1": 306, "symmetry": "Bu (⊥ b)", "relative_intensity": 17, "raman_active": false, "kinetic_energy": "F 96%", "motion": "stretches Zn–F"}, {"frequency_cm-1": 319, "symmetry": "Bg", "relative_intensity": null, "raman_active": true, "kinetic_energy": "F 98%", "motion": "stretches Zn–F"}, {"frequency_cm-1": 343, "symmetry": "Ag", "relative_intensity": null, "raman_active": true, "kinetic_energy": "F 100%", "motion": "stretches Zn–F"}, {"frequency_cm-1": 395, "symmetry": "Au (∥ b)", "relative_intensity": 5, "raman_active": false, "kinetic_energy": "F 96%", "motion": "stretches Zn–F"}, {"frequency_cm-1": 406, "symmetry": "Bu (⊥ b)", "relative_intensity": 100, "raman_active": false, "kinetic_energy": "F 87%", "motion": "stretches Zn–F"}, {"frequency_cm-1": 420, "symmetry": "Bu (⊥ b)", "relative_intensity": 7, "raman_active": false, "kinetic_energy": "F 90%", "motion": "stretches Zn–F"}, {"frequency_cm-1": 506, "symmetry": "Bg", "relative_intensity": null, "raman_active": true, "kinetic_energy": "F 98%", "motion": "stretches Zn–F"}, {"frequency_cm-1": 515, "symmetry": "Ag", "relative_intensity": null, "raman_active": true, "kinetic_energy": "F 100%", "motion": "stretches Zn–F"}, {"frequency_cm-1": 519, "symmetry": "Au (∥ b)", "relative_intensity": 2, "raman_active": false, "kinetic_energy": "F 92%", "motion": "stretches Zn–F"}]}, "structure": {"cell": {"a": 9.16, "b": 6.74, "c": 7.724, "beta": 114.88}, "sites": [["Bi", "4e", 0, 0.4465, 0.25], ["Zn", "4a", 0, 0, 0], ["F", "4e", 0, 0.0918, 0.25], ["F", "8f", 0.0033, 0.3071, 0.9582], ["F", "8f", 0.2357, 0.0091, 0.6194]], "relaxed_in": "r²SCAN", "starting_structure": "a calculated one from the Alexandria database"}, "ground_state": {"method": "r²SCAN", "program": "dft", "energy_above_hull_meV_per_atom": 61, "magnetic_order": "none"}, "notes_on_the_results": {"notes": ["The Born charges, as means over directions and each element's atoms, are 4.19 for Bi, 2.55 for Zn and −1.35 for F. A line's dipole needn't follow from the mean Born charges, since their principal values run from −2.63 to −0.52 for F.", "The lowest vibration at Γ, at 17i cm⁻¹, is too near zero to tell whether the crystal would distort.", "The remaining notes are on the crystal's structure and ground state.", "Learned potentials relaxed some other structures of this formula and put them higher, and DFT didn't calculate them, so one may still be lower."]}, "run_times": {"this_property": ["r²SCAN DFPT Γ-point phonons, permittivity and Born charges with their ground state (14 atoms, 48 k-points, further k-points of its own for the field's response): 24 s on 16 vCPUs (AMD EPYC)."]}}